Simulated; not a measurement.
{"series": "The Re–Al system", "what_changes": "the share of Al, and with it the structure", "about": "These values are gathered from the members' own records, and the series may have further members that aren't given here. A pair of members is compared in the methods that have both. The methods disagree on it if two put it in opposite orders, each by more than any stated margin, and it's otherwise too close to tell if one is within that margin. Signs are counted likewise. A percentage is null where the mean size is within the margin. Agreement between methods doesn't show that they're right.", "quantities": [{"quantity": "the mean ρλ at 295 K, in 1e-16 Ω m²", "methods_and_checks": ["Plane-wave PAW DFT in our DFT code, on perfect crystals, each at its functional's own 0 K lattice."], "members": [{"member": "Cu (fcc), as the reference", "r²SCAN": 6.57, "PBEsol": 6.52, "RPBE": 6.92, "r²SCAN with spin–orbit coupling": 6.58, "LAK": 6.59, "TASK": 6.57, "HSE06": 6.58, "r²SCAN in VASP": 6.57}, {"member": "Re (hcp)", "note": "Its lattice has imaginary harmonic phonons at 295 K in r²SCAN, of up to 1.3i meV. Whether the real crystal keeps this structure wasn't calculated. In HSE06 the program warned of a possible lower state, with a gap or unpaired spins, though true metals can get that warning too. A search of the primitive cell found none.", "r²SCAN": 6.04, "PBEsol": 5.82, "RPBE": 6.09, "r²SCAN with spin–orbit coupling": 7.92, "LAK": 6.42, "TASK": 6.03, "HSE06": 6.31}, {"member": "Al6Re (space group Cmcm)", "note": "In HSE06 the program warned of a possible lower state, with a gap or unpaired spins, though true metals can get that warning too. A search of the primitive cell found none.", "r²SCAN": 28.7, "PBEsol": 28.9, "RPBE": 29.9, "r²SCAN with spin–orbit coupling": 29.2, "LAK": 28.9, "TASK": 29.2, "HSE06": 29.9}], "agreement": {"margin": 0.05, "PBEsol against r²SCAN": {"on_each_member's_sign": {"agree": 3, "disagree": 0}, "on_each_pair's_order": {"agree": 3, "disagree": 0}, "mean_difference": -0.0233, "mean_absolute_difference_as_percent_of_the_mean_size": 1.1, "mean_absolute_difference_in_changes_between_members_as_percent_of_their_mean_size": 1.9}, "RPBE against r²SCAN": {"on_each_member's_sign": {"agree": 3, "disagree": 0}, "on_each_pair's_order": {"agree": 3, "disagree": 0}, "mean_difference": 0.533, "mean_absolute_difference_as_percent_of_the_mean_size": 3.9, "mean_absolute_difference_in_changes_between_members_as_percent_of_their_mean_size": 5.1}, "r²SCAN with spin–orbit coupling against r²SCAN": {"on_each_member's_sign": {"agree": 3, "disagree": 0}, "on_each_pair's_order": {"agree": 2, "disagree": 1}, "mean_difference": 0.797, "mean_absolute_difference_as_percent_of_the_mean_size": 5.8, "mean_absolute_difference_in_changes_between_members_as_percent_of_their_mean_size": 8.3}, "LAK against r²SCAN": {"on_each_member's_sign": {"agree": 3, "disagree": 0}, "on_each_pair's_order": {"agree": 3, "disagree": 0}, "mean_difference": 0.2, "mean_absolute_difference_as_percent_of_the_mean_size": 1.5, "mean_absolute_difference_in_changes_between_members_as_percent_of_their_mean_size": 1.6}, "TASK against r²SCAN": {"on_each_member's_sign": {"agree": 3, "disagree": 0}, "on_each_pair's_order": {"agree": 3, "disagree": 0}, "mean_difference": 0.163, "mean_absolute_difference_as_percent_of_the_mean_size": 1.2, "mean_absolute_difference_in_changes_between_members_as_percent_of_their_mean_size": 2.3}, "HSE06 against r²SCAN": {"on_each_member's_sign": {"agree": 3, "disagree": 0}, "on_each_pair's_order": {"agree": 3, "disagree": 0}, "mean_difference": 0.493, "mean_absolute_difference_as_percent_of_the_mean_size": 3.6, "mean_absolute_difference_in_changes_between_members_as_percent_of_their_mean_size": 5.3}}}, {"quantity": "the bulk's mean phonon-limited resistivity at 295 K, in µΩ cm", "methods_and_checks": [{"for": ["Cu (fcc), as the reference", "Re (hcp)"], "about": "Plane-wave PAW DFT in our DFT code, on perfect crystals, each at its functional's own 0 K lattice. The linearised Boltzmann equation was solved with harmonic phonons and their couplings from density-functional perturbation theory. It leaves out thermal expansion, anharmonicity, defects, and scattering by other electrons or by spins. A mean resistivity is that of the mean conductivity. A mean free path is the Fermi surface's ρλ over the resistivity, unless it's weighted by the current. This method passed its lab check on elemental metals. At room temperature the main method differed from the measured phonon-limited resistivities of 7 nonmagnetic cubic metals by 8% on average (6 too low), and gave no value for one hexagonal one. In the one magnet, whose scattering by spins it leaves out, it was 55% too low. It differed from less certain values for Ru by 13% on average (all too low)."}, {"for": ["Al6Re (space group Cmcm)"], "about": "Plane-wave PAW DFT in our DFT code, on perfect crystals, each at its functional's own 0 K lattice. The linearised Boltzmann equation was solved with harmonic phonons and their couplings from density-functional perturbation theory. It leaves out thermal expansion, anharmonicity, defects, and scattering by other electrons or by spins. A mean resistivity is that of the mean conductivity. A mean free path is the Fermi surface's ρλ over the resistivity, unless it's weighted by the current. This method missed its lab check. At room temperature the main method differed from the measured phonon-limited resistivities of 10 compounds by a factor of 1.6 on average (7 too low). Studies of one compound can differ by 70%. It differed from 16 less certain values, most of which include defects' resistance, by a factor of 1.9 on average (15 too low)."}], "members": [{"member": "Cu (fcc), as the reference", "r²SCAN": 1.66, "PBEsol": 1.62, "RPBE": 1.87}, {"member": "Re (hcp)", "note": "Its lattice has imaginary harmonic phonons at 295 K in r²SCAN, of up to 1.3i meV. Whether the real crystal keeps this structure wasn't calculated.", "PBEsol": 12.2, "RPBE": 14.5, "r²SCAN with spin–orbit coupling": 15.7}, {"member": "Al6Re (space group Cmcm)", "r²SCAN": 49.2, "PBEsol": 46.6, "RPBE": 53.6, "r²SCAN with spin–orbit coupling": 51.6}], "agreement": {"margin": 0.05, "RPBE against PBEsol": {"on_each_member's_sign": {"agree": 3, "disagree": 0}, "on_each_pair's_order": {"agree": 3, "disagree": 0}, "mean_difference": 3.18, "mean_absolute_difference_as_percent_of_the_mean_size": 15.8, "mean_absolute_difference_in_changes_between_members_as_percent_of_their_mean_size": 15.0}, "r²SCAN against PBEsol": {"on_each_member's_sign": {"agree": 2, "disagree": 0}, "on_each_pair's_order": {"agree": 1, "disagree": 0}, "mean_difference": 1.32, "mean_absolute_difference_as_percent_of_the_mean_size": 5.5, "mean_absolute_difference_in_changes_between_members_as_percent_of_their_mean_size": 5.7}, "r²SCAN with spin–orbit coupling against PBEsol": {"on_each_member's_sign": {"agree": 2, "disagree": 0}, "on_each_pair's_order": {"agree": 1, "disagree": 0}, "mean_difference": 4.25, "mean_absolute_difference_as_percent_of_the_mean_size": 14.5, "mean_absolute_difference_in_changes_between_members_as_percent_of_their_mean_size": 4.4}}}, {"quantity": "the mean resistivity of a 10 nm square line with diffuse walls at 295 K, in µΩ cm", "methods_and_checks": ["Plane-wave PAW DFT in our DFT code, on perfect crystals, each at its functional's own 0 K lattice. Each film or square line is a flawless single crystal at 295 K, with the bulk's bands, and with walls that are assumed to scatter every electron diffusely. Grain boundaries, liners, surface states and confinement are left out, so the narrowest widths only show that model's limit. It's solved in the relaxation-time approximation, in which each state takes the transport time of the nearest patch of the Fermi surface in the bulk's full Boltzmann solution for scattering by phonons. A mean is over 192 evenly spread orientations, as for long grains in series. This model passed its lab check on elemental metals' films. With diffuse faces the main method differed from 16 measured rises in resistivity of thin single-crystal films, of 6 elemental metals and nearly all from one laboratory, by 39% on average (12 too low), where our limit for passing is 50%, and gave about half of the one magnet's. It differed from 12 less certain values by a factor of 1.5 on average. An earlier study of this model missed a stricter limit on more films. Lines are unchecked. No compound has a firm check."], "members": [{"member": "Cu (fcc), as the reference", "r²SCAN": 8.12, "PBEsol": 8.03, "RPBE": 8.68}, {"member": "Re (hcp)", "note": "Its lattice has imaginary harmonic phonons at 295 K in r²SCAN, of up to 1.3i meV. Whether the real crystal keeps this structure wasn't calculated.", "PBEsol": 18.7, "RPBE": 21.5, "r²SCAN with spin–orbit coupling": 23.8}, {"member": "Al6Re (space group Cmcm)", "r²SCAN": 89.0, "PBEsol": 88.1, "RPBE": 98.8, "r²SCAN with spin–orbit coupling": 89.5}], "agreement": {"margin": 0.2, "RPBE against PBEsol": {"on_each_member's_sign": {"agree": 3, "disagree": 0}, "on_each_pair's_order": {"agree": 3, "disagree": 0}, "mean_difference": 4.72, "mean_absolute_difference_as_percent_of_the_mean_size": 12.3, "mean_absolute_difference_in_changes_between_members_as_percent_of_their_mean_size": 12.6}, "r²SCAN against PBEsol": {"on_each_member's_sign": {"agree": 2, "disagree": 0}, "on_each_pair's_order": {"agree": 1, "disagree": 0}, "mean_difference": 0.495, "mean_absolute_difference_as_percent_of_the_mean_size": 1.0, "mean_absolute_difference_in_changes_between_members_as_percent_of_their_mean_size": 1.0}, "r²SCAN with spin–orbit coupling against PBEsol": {"on_each_member's_sign": {"agree": 2, "disagree": 0}, "on_each_pair's_order": {"agree": 1, "disagree": 0}, "mean_difference": 3.25, "mean_absolute_difference_as_percent_of_the_mean_size": 6.1, "mean_absolute_difference_in_changes_between_members_as_percent_of_their_mean_size": 5.3}}}]}